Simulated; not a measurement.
{"subject": "SnO₂ with Cl on 1.04% of the O sites (5.7×10²⁰ cm⁻³)", "series": ["Dopants on 1.04% of the O sites of SnO₂ (5.7×10²⁰ cm⁻³)", "Cl on O in SnO₂"], "host": {"name": "SnO₂", "space_group": "P4_2/mnm", "conventional_vectors_ang": {"a": [4.759, 0.0, 0.0], "b": [0.0, 4.759, 0.0], "c": [0.0, 0.0, 3.201]}, "about": "Its lattice was relaxed beforehand in our DFT code, with r²SCAN.", "conduction_edge_at": "Γ", "valence_edge_at": "Γ"}, "cell": {"about": "One neutral dopant in a periodic cell with the undoped lattice, so the dopants form an ordered array, all of them substitutional, with no pairs, clusters or compensating defects. It doesn't show whether so much can be dissolved, or how much of it would be active in a real sample. In particular, one neutral dopant can't form a negative DX centre by taking another's electron.", "formula": "Sn48O95Cl", "nearest_dopants_apart_ang": 13.5, "vectors_ang": [[-9.519, 9.519, 0.0], [-9.519, -9.519, 0.0], [9.519, 0.0, 9.603]]}, "structure": {"method": "r²SCAN in VASP 6.6.1 (our patched build), on a k-mesh of 3×3×3, through Γ, with our own optimiser. PBEsol first relaxed 6 starts with no symmetry in a cell of 72 atoms: the dopant on its site, with its neighbours moved out or in, with a bond broken in either of two ways, and shaken. r²SCAN then relaxed the lowest few there, each with the symmetry that it nearly had, and the best once more with no symmetry and a bond stretched. The lowest, and up to three others that might be lower at this concentration, were then relaxed in this cell. A form with less symmetry is taken only if it's lower by about 0.03 eV. In r²SCAN, a dopant whose valence differs from the replaced atom's began with a moment, and unless one is given lost it, or was lower without it. A hybrid's own relaxation, which wasn't run, might trap a carrier that this leaves free.", "site": "O site, beside 3 Sn", "point_group": "mm2", "keeps_the_site's_symmetry": true, "dopant's_move_ang": 0.08, "bonds_ang": ["Sn 2.346", "Sn 2.405", "Sn 2.405"], "the_replaced_atom's_bonds_ang": ["Sn 2.058", "Sn 2.067", "Sn 2.067"], "atoms_near_the_dopant_ang": ["Cl 0.000 0.000 0.000", "Sn -1.659 -1.659 0.000", "Sn 1.158 1.158 1.762", "Sn 1.158 1.158 -1.762", "O 1.920 1.920 0.000", "O -2.386 -0.549 -1.585", "O -2.386 -0.549 1.585", "O -0.549 -2.386 -1.585", "O -0.549 -2.386 1.585", "O -0.408 2.470 1.618", "O 2.470 -0.408 1.618", "O -0.408 2.470 -1.618", "O 2.470 -0.408 -1.618", "O 0.087 0.087 3.194", "O 0.087 0.087 -3.194", "O -2.805 1.873 0.000", "O 1.873 -2.805 0.000", "Sn -1.383 3.365 0.000", "Sn 3.365 -1.382 0.000", "Sn -1.392 -1.392 3.194", "Sn -1.392 -1.392 -3.194"], "other_forms": [{"energy_over_it_eV": 0.0, "site": "O site, beside 3 Sn", "point_group": "m", "keeps_the_site's_symmetry": false, "dopant's_move_ang": 0.19, "bonds_ang": ["Sn 2.350", "Sn 2.409", "Sn 2.409"]}], "notes": ["Another site or form lies close, and the other methods might prefer it."]}, "lattice_strain": {"method": "r²SCAN in VASP 6.6.1 (our patched build): the doped cell's stress, less the undoped cell's and corrected for the plane waves' cutoff and the forces left on its atoms, over the host's stiffness. This is the strain that would free the cell, to first order, averaged over the dopant's orientations. It includes the free carriers' own effect. The bands below are at the undoped lattice, and the gap's further change is the undoped host's under this strain, in r²SCAN.", "known_error": "Against measured lattices, for 17 dopants in Si, Ge, diamond, GaAs, GaSb and two oxides, the median error in the strain over the dopants' density was 0.25 Å³, or 9%, with every sign right, which passed our check. In those oxides, Nb's in SrTiO₃ was 1% too large, and Sn's in In₂O₃ 37% too small. It has no layered host.", "mean_linear_strain_percent": 0.364, "by_axis_percent": {"across c": 0.384, "along c": 0.322}, "linear_strain_over_the_dopants'_density_ang3": 6.33, "gap's_further_change_eV": -0.125}, "bands": {"method": "Each method is a self-consistent run in VASP 6.6.1 (our patched build) on the structure above, with a Gaussian smearing of 0.08 eV and no spin–orbit coupling. Our own script unfolds its orbitals by projecting them on the host's Bloch states. A doped cell's band edge is where most of the weight of the host's edge state has gone, so the dopant's own states may lie in the gap beyond it. Where the dopant splits degenerate states, an edge or valley is the mean of those that fold onto one k-point of the cell. Changes are from the same cell with no dopant, and an edge's own shift is against the mean potential at the cores of the host's atoms beyond the dopant's neighbours. A share on an atom is that of the weight within all the atoms' spheres. Carriers count as free where over half of their orbital (or 35%, if that gives a whole number of them) lies on the host's few states nearest the edge, or nearly all on its nearest dozen, and the edge itself holds some. Two filled orbitals that share one such state evenly count as one. The plane waves reach 430 eV, with the PAW files Cl_GW, O_GW and Sn_d. The undoped host's Fermi surface for that many carriers comes from fine k-meshes of its primitive cell, in the same method, at 0 K, and gives the rigid bands' values. The unfolded band's shift and slope at one pair of k-points then give the values with the dopant, and those with the same carriers in a uniform background in its place. Those points lie away from the array's Bragg planes, on HSE06's surface for the nearest of 0.5, 1, 2 or 3 carriers in the cell. An ordered array also slows an orbital just by mixing in the host's states that it folds nearby, as a random alloy wouldn't. So the slope is divided by that which the same mixture of up to 14 of the nearest would have in the rigid bands. The Fermi level and the edges keep the array's repulsion between those states, except among nearly level ones, whose mean is taken. The optical mass is ne²/ε₀ωp², with ωp unscreened, so a measured plasma edge lies lower by about √ε∞. It has no enhancement by phonons. None of these functionals has the carriers' dynamical screening, which narrows a real doped crystal's gap, and only the hybrid has part of their exchange. The absorption edge is the lowest vertical transition that the carriers don't block, whether or not it's allowed, with no excitons or band tails. The band that holds no carriers is taken to shift as its edge does. The array folds host states near the conduction edge onto each other, and the dopant's self-consistent potential mixes them. The scattering potential is the root-mean-square matrix element between those that first become nearly level, about 1.07 eV from the edge and 0.57 Å⁻¹ apart, times the cell's volume. Where a second band is nearly level at the same wavevector, the mean includes the element with it too, which may be zero by symmetry. In the Born approximation the rate of scattering between them goes as its square. It isn't a mobility, and says nothing of scattering between other states. It's left out where the dopant mixes them strongly with further levels.", "known_error": "The masses missed our check against measured plasma energies: for 10 pairs of host and dopant, HSE06's median error was 32%, and the meta-GGAs' 19 to 34%. In HSE06, Mo in In₂O₃ got no mass, and counts as a miss. P in Ge was within 1%, Sn in In₂O₃ about 10% too light, C in GaAs 45% too heavy, and Nb in SrTiO₃ 65% too light. Two labs' masses for Al in ZnO themselves differ by a factor of 1.8. The rise of the absorption edge, or of the Fermi level over the valence edge, missed our check: for 10 donors in oxides and GaN, HSE06's was always above the measured one, by a median of 0.24 eV, or 82%, and the meta-GGAs' by 0.23 to 0.29 eV. It had the right order in 39 of the 41 pairs of one lab's samples that differ by over 0.05 eV. The gap's narrowing by carriers missed our check: for Si in β-Ga₂O₃ and Zn in GaAs, HSE06 gave only about 12% of that inferred from measurements, and the meta-GGAs about 5%. In our tests on F in ZnO and Al in Si, a cutoff of 620 eV with finer grids moved the meta-GGAs' change of gap, Fermi level and mass by at most 1%. For Al in 54 atoms of Si, a finer k-mesh moved HSE06's by 3%, 1% and under 1%. The array's shape matters. For 147 dopants in two shapes of cell, scaled to one concentration, r²SCAN's change of gap differed by a median of 0.012 eV (28% of it), and for one in ten by over 0.04 eV, or more than its own size. Between two shapes of cell, for 120 donors and acceptors in r²SCAN, the dopant's effect on the Fermi level differed by a median of 0.006 eV (2% of its depth), and for one in ten by over 0.04 eV (9%). Its effect on the mass differed by under 4% of the mass for nine in ten.", "r²SCAN, a meta-GGA": {"k_mesh": "3×3×3, through Γ", "spin": "It was run without spin.", "outcome": "Each dopant gives 1 free electron to the host's conduction band, or 5.7×10²⁰ cm⁻³.", "undoped_gap_eV": 1.787, "gap_change_eV": -0.002, "conduction_edge": {"shift_eV": -0.017, "weight_kept_percent": 99, "on_the_dopant_percent": 0.5}, "valence_edge": {"shift_eV": -0.014, "weight_kept_percent": 97, "on_the_dopant_percent": 0.3}, "free_electrons": {"with_the_dopant": {"fermi_level_above_the_conduction_edge_eV": 0.891, "fermi_level_above_the_valence_edge_eV": 2.676, "absorption_edge's_rise_eV": 1.016, "optical_mass_in_electron_masses": 0.346, "unscreened_plasma_energy_eV": 1.51}, "undoped_in_a_uniform_background": {"gap_change_eV": -0.003, "fermi_level_above_the_conduction_edge_eV": 0.9, "absorption_edge's_rise_eV": 1.024, "optical_mass_in_electron_masses": 0.343, "unscreened_plasma_energy_eV": 1.52}, "undoped_with_rigid_bands": {"fermi_level_above_the_conduction_edge_eV": 0.899, "absorption_edge's_rise_eV": 1.025, "optical_mass_in_electron_masses": 0.344, "optical_mass_by_axis": {"across c": 0.369, "along c": 0.303}, "unscreened_plasma_energy_eV": 1.52, "states_at_the_fermi_level_per_eV_cm3": 1.2e+21}, "rigid_bands'_change_with_spin_orbit_coupling": {"fermi_level's_depth_eV": -0.001, "optical_mass_percent": 0}}, "band_at_the_fermi_surface": {"slope_over_the_undoped_band's": 0.99, "with_only_the_seven_nearest_put_down_to_the_array": 0.99, "with_the_array's_own_slowing": 0.99, "weight_kept_percent": 98, "on_the_dopant_percent": 0.7, "mostly_in_its_shell": "s", "on_the_replaced_atom_when_undoped_percent": 0.5}, "scattering_potential_for_electrons_eV_ang3": 59.0}, "TASK, a meta-GGA made for band gaps": {"k_mesh": "3×3×3, through Γ", "spin": "It was run without spin.", "outcome": "Each dopant gives 1 free electron to the host's conduction band, or 5.7×10²⁰ cm⁻³.", "undoped_gap_eV": 2.654, "gap_change_eV": -0.018, "conduction_edge": {"shift_eV": -0.032, "weight_kept_percent": 99, "on_the_dopant_percent": 0.6}, "valence_edge": {"shift_eV": -0.015, "weight_kept_percent": 97, "on_the_dopant_percent": 0.3}, "free_electrons": {"with_the_dopant": {"fermi_level_above_the_conduction_edge_eV": 0.819, "fermi_level_above_the_valence_edge_eV": 3.455, "absorption_edge's_rise_eV": 0.929, "optical_mass_in_electron_masses": 0.361, "unscreened_plasma_energy_eV": 1.48}, "undoped_in_a_uniform_background": {"gap_change_eV": -0.01, "fermi_level_above_the_conduction_edge_eV": 0.829, "absorption_edge's_rise_eV": 0.948, "optical_mass_in_electron_masses": 0.357, "unscreened_plasma_energy_eV": 1.49}, "undoped_with_rigid_bands": {"fermi_level_above_the_conduction_edge_eV": 0.827, "absorption_edge's_rise_eV": 0.955, "optical_mass_in_electron_masses": 0.358, "optical_mass_by_axis": {"across c": 0.383, "along c": 0.316}, "unscreened_plasma_energy_eV": 1.49, "states_at_the_fermi_level_per_eV_cm3": 1.2e+21}}, "band_at_the_fermi_surface": {"slope_over_the_undoped_band's": 0.99, "with_only_the_seven_nearest_put_down_to_the_array": 0.99, "with_the_array's_own_slowing": 0.98, "weight_kept_percent": 98, "on_the_dopant_percent": 0.7, "mostly_in_its_shell": "s", "on_the_replaced_atom_when_undoped_percent": 0.5}, "scattering_potential_for_electrons_eV_ang3": 75.0}, "LAK, a meta-GGA made for gaps and bonding": {"k_mesh": "3×3×3, through Γ", "spin": "It was run without spin.", "outcome": "Each dopant gives 1 free electron to the host's conduction band, or 5.7×10²⁰ cm⁻³.", "undoped_gap_eV": 2.185, "gap_change_eV": 0.002, "conduction_edge": {"shift_eV": -0.013, "weight_kept_percent": 99, "on_the_dopant_percent": 0.5}, "valence_edge": {"shift_eV": -0.015, "weight_kept_percent": 97, "on_the_dopant_percent": 0.3}, "free_electrons": {"with_the_dopant": {"fermi_level_above_the_conduction_edge_eV": 0.852, "fermi_level_above_the_valence_edge_eV": 3.04, "absorption_edge's_rise_eV": 0.982, "optical_mass_in_electron_masses": 0.353, "unscreened_plasma_energy_eV": 1.5}, "undoped_in_a_uniform_background": {"gap_change_eV": -0.001, "fermi_level_above_the_conduction_edge_eV": 0.862, "absorption_edge's_rise_eV": 0.989, "optical_mass_in_electron_masses": 0.35, "unscreened_plasma_energy_eV": 1.5}, "undoped_with_rigid_bands": {"fermi_level_above_the_conduction_edge_eV": 0.861, "absorption_edge's_rise_eV": 0.988, "optical_mass_in_electron_masses": 0.35, "optical_mass_by_axis": {"across c": 0.376, "along c": 0.308}, "unscreened_plasma_energy_eV": 1.5, "states_at_the_fermi_level_per_eV_cm3": 1.2e+21}}, "band_at_the_fermi_surface": {"slope_over_the_undoped_band's": 0.99, "with_only_the_seven_nearest_put_down_to_the_array": 0.99, "with_the_array's_own_slowing": 0.99, "weight_kept_percent": 98, "on_the_dopant_percent": 0.6, "mostly_in_its_shell": "s", "on_the_replaced_atom_when_undoped_percent": 0.4}, "scattering_potential_for_electrons_eV_ang3": 59.0}, "no_result": {"HSE06": "It wasn't run in this cell."}, "agreement": "The methods agree on the number of free carriers. At the undoped lattice the gap changes by no more than 0.01 eV in r²SCAN and LAK, and narrows in TASK. Against the rigid bands', the optical mass changes by no more than 8% in r²SCAN, TASK and LAK."}, "run_times": ["PBEsol relaxation of a doped cell in VASP, 6 runs (72 atoms): 263 to 504 s each on 8 vCPUs (AMD EPYC, Intel Xeon).", "r²SCAN relaxation of a doped cell in VASP, 8 runs (72 to 144 atoms): 1,186 to 10,360 s each on 32 vCPUs (AMD EPYC, Intel Xeon).", "r²SCAN bands of the doped cell in VASP (144 atoms): 2,878 s on 32 vCPUs (Intel Xeon).", "r²SCAN bands of the undoped cell in VASP (144 atoms): 1,412 s on 32 vCPUs (AMD EPYC).", "r²SCAN bands of the undoped cell with carriers in a uniform background in VASP (144 atoms): 1,826 s on 32 vCPUs (AMD EPYC).", "TASK bands of the doped cell in VASP (144 atoms): 3,543 s on 32 vCPUs (AMD EPYC).", "TASK bands of the undoped cell in VASP (144 atoms): 2,735 s on 32 vCPUs (Intel Xeon).", "TASK bands of the undoped cell with carriers in a uniform background in VASP (144 atoms): 1,745 s on 32 vCPUs (AMD EPYC).", "LAK bands of the doped cell in VASP (144 atoms): 1,975 s on 32 vCPUs (AMD EPYC).", "LAK bands of the undoped cell in VASP (144 atoms): 1,776 s on 32 vCPUs (Intel Xeon).", "LAK bands of the undoped cell with carriers in a uniform background in VASP (144 atoms): 1,556 s on 32 vCPUs (AMD EPYC).", "r²SCAN stress of the doped cell in VASP (144 atoms): 4,134 s on 32 vCPUs (AMD EPYC).", "r²SCAN stress of the undoped cell in VASP (144 atoms): 2,495 s on 32 vCPUs (Intel Xeon)."]}